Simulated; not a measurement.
{"material": "amorphous Zr₇₆Ta₂₄ oxide", "nominal_atomic_percent": {"O": 67.95, "Ta": 7.69, "Zr": 24.36}, "how_its_cells_were_made": "The learned potential PET-MAD-S 1.6 cooled 6 melts of about 102 atoms (starting temperature 3500 to 4300 K) at 78 to 95 K/ps, with its pressure corrected to DFT's, to 45% of their starting temperature, and then to 300 K in a few ps. VASP, in r²SCAN+rVV10 without spin, then relaxed each glass's atoms and volume at 0 K. Springs kept the hot anions from pairing. So fast a quench leaves more disorder than a real glass has, and the composition may really crystallise or unmix.", "cell": "Number 1 of 6. One cell's values scatter about the glass's.", "atoms_in_the_cell": {"O": 68, "Ta": 8, "Zr": 24}, "structure": {"method": "A learned potential's quench, last relaxed in r²SCAN+rVV10 by our DFT code.", "cubic_cell_side_angstrom": 10.806, "positions_angstrom": {"O": [[9.16, 4.84, 7.45], [2.99, 3.38, 2.55], [6.45, 4.41, 0.36], [6.58, 9.42, 9.82], [8.52, 9.5, 4.98], [0.46, 10.51, 1.56], [3.74, 8.65, 2.77], [0.1, 2.97, 7.0], [8.65, 6.95, 4.38], [7.55, 1.01, 4.11], [7.18, 4.27, 2.9], [3.84, 0.23, 5.17], [4.52, 2.86, 0.6], [4.55, 9.72, 7.75], [5.32, 2.68, 3.64], [3.14, 9.62, 0.44], [9.87, 2.2, 1.65], [3.81, 5.43, 1.21], [3.51, 0.65, 9.37], [4.34, 7.66, 9.4], [6.18, 6.8, 4.32], [10.1, 0.56, 5.57], [5.89, 7.1, 6.79], [1.23, 10.39, 9.22], [1.89, 8.0, 8.46], [10.33, 8.79, 7.18], [10.5, 8.71, 3.07], [6.74, 6.75, 9.17], [5.89, 9.39, 4.51], [6.02, 6.4, 1.78], [7.66, 8.63, 2.6], [1.75, 5.76, 10.23], [9.21, 3.26, 4.11], [1.24, 4.09, 4.93], [3.72, 5.24, 6.89], [2.08, 1.89, 0.26], [7.14, 9.36, 7.07], [10.6, 1.89, 9.43], [6.2, 1.26, 6.3], [1.27, 5.45, 7.48], [9.31, 9.74, 10.19], [2.2, 3.42, 8.98], [8.12, 10.8, 1.48], [2.19, 1.47, 7.3], [9.58, 4.38, 10.31], [6.32, 4.62, 5.86], [10.24, 6.85, 9.15], [5.46, 0.09, 2.12], [8.88, 7.26, 0.88], [7.88, 2.34, 10.42], [9.49, 5.24, 2.0], [7.17, 3.78, 8.61], [5.84, 1.02, 10.4], [4.3, 4.96, 9.6], [8.35, 0.88, 8.31], [0.48, 8.17, 0.42], [3.95, 5.25, 3.93], [3.73, 7.62, 5.5], [1.56, 6.86, 2.51], [3.69, 2.75, 5.85], [2.92, 0.68, 2.45], [8.34, 7.07, 6.81], [4.9, 2.59, 8.4], [1.85, 9.44, 4.33], [0.39, 7.16, 5.38], [8.52, 2.47, 6.31], [1.03, 4.39, 1.43], [1.06, 1.77, 3.98]], "Ta": [[7.38, 7.96, 5.36], [1.59, 1.52, 9.12], [5.93, 2.91, 9.91], [6.01, 8.5, 8.34], [10.45, 2.41, 5.22], [4.79, 5.96, 5.45], [6.93, 10.36, 3.05], [3.8, 9.19, 4.49]], "Zr": [[10.73, 9.02, 5.05], [8.05, 0.37, 6.32], [7.25, 5.49, 7.56], [7.8, 0.27, 10.2], [4.01, 0.68, 0.71], [10.61, 6.03, 0.33], [5.14, 4.28, 2.27], [1.72, 8.83, 2.12], [2.12, 3.66, 6.81], [2.68, 4.04, 0.18], [10.73, 8.81, 9.14], [9.46, 9.13, 1.41], [1.88, 5.06, 3.19], [9.16, 2.98, 8.46], [8.66, 3.61, 1.18], [0.88, 1.54, 1.95], [5.4, 6.26, 10.72], [4.39, 1.12, 7.13], [3.09, 9.42, 9.27], [3.43, 1.95, 4.01], [7.89, 6.48, 2.6], [2.81, 6.18, 8.6], [7.19, 3.01, 4.69], [10.38, 6.52, 7.09]]}}, "density": {"method": "The volume that VASP's r²SCAN+rVV10 gave after the learned potential's quench.", "known_error": "It was 4% from the measured density (root mean square) in 45 oxide glasses and dense films.", "g_per_cm3": 6.22}, "thermal_conductivity": {"method": "Calculated by the harmonic theory of Allen and Feldman, in r²SCAN+rVV10 without spin, by our plane-wave PAW DFT code. That relaxed the cell's atoms again at its volume, to 0.003 eV/Å, and found its force constants by perturbation theory, at 500 eV and Γ. They were interpolated to 4×4×4 wavevectors, with the long-ranged forces of the Born charges. A mode's diffusivity sums its couplings to the others by the heat flux, and we gave that sum's delta function a Gaussian's standard deviation of 1.1 meV, which is four spacings of the lower half of the modes. The modes have Bose–Einstein statistics, and the structure is frozen at every temperature. Anharmonicity, the long free paths of sound waves, any electrons' heat and a film's interfaces are left out.", "known_error": "It usually reads low, and it failed its check on films. For about 55 bulk oxide glasses at room temperature, it gave a median 0.8 of the measured value, and 0.65 to 1.1 for eight in ten. About a quarter of those were measured as diffusivities, which we multiplied by our own heat capacities. For 19 oxide and nitride films the median was 0.8 too, but that range was 0.5 to 1.6, and it predicted the changes between one laboratory's films no better than assuming none. In–Zn and In–Ga–Zn oxides read 0.45 to 0.75, and no oxide of Hf or Zr could be checked. Other temperatures are nearly unchecked, and the cold values can be much lower still, as Si₃N₄'s was at 100 K.", "at_300_k_w_per_m_k": 0.921, "along_x_y_and_z_at_300_k_w_per_m_k": [0.9, 0.955, 0.906], "by_temperature_w_per_m_k": {"100 K": 0.439, "150 K": 0.623, "200 K": 0.757, "250 K": 0.853, "300 K": 0.921, "400 K": 1.01, "500 K": 1.05, "600 K": 1.08}}, "dielectric_response": {"method": "Perturbation theory in r²SCAN+rVV10 by our DFT code, on a shifted 2×2×2 mesh, with the ions' part from the harmonic modes at Γ. One soft mode can dominate that part in a cell.", "known_error": "These weren't themselves checked against measurements. In 356 oxide cells both constants were a median 2% above those of a method in VASP, whose static constant erred by about 25% against measured oxides. That one was 1.6 to 1.8 times too high for five of nine films with much La or Zr, and only 0.4 to 0.6 of the four highest measured constants, those of Nb₂O₅, SrTa₂O₆, LaLuO₃ and a bismuth borate.", "electronic_dielectric_constant": 4.65, "static_dielectric_constant": 21.5, "mean_born_charges_e": {"O": -2.55, "Ta": 5.91, "Zr": 5.25}}, "run_times": ["r²SCAN+rVV10 relaxation, perturbation theory with a field and Allen–Feldman sums in our DFT code (100 atoms): 570 s on 16 vCPUs (AMD EPYC)."]}